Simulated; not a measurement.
{"formula": "Bi9Si6O26", "space_group": "P1", "property": "relaxed structure and formation energy", "method": {"name": "r²SCAN", "program": "dft", "known_error": "On oxides and halides in our tests, it missed measured formation enthalpies by 0.07 eV per atom and volumes by 1% on average. Its competing phases and elements may have used any of our builds. Put on one zero, their energies agreed within 0.13 meV per atom in nine of ten, but about one magnetic run in fifty ended in another state."}, "notes": ["The values with spin–orbit coupling rest on a further run, with no atom moved and the spins started along c. All the others leave it out. In our tests on four compounds of Pb, formation energies lay 0.12 eV per atom below measured enthalpies on average without the coupling, and 0.03 below with it.", "The hull is built from a list of measured and predicted phases of these elements, in the same method. Most of those were relaxed by a learned potential and then loosely by DFT, which in a few left the potential's cell as it was.", "Without spin–orbit coupling, which lowers free atoms of Tl, Pb, Bi and Po, the cohesive energy is too high.", "A label such as Bi1 counts that element's sites, in the structure's order.", "The formation energy is relative to rhombohedral Bi, diamond Si and O₂ molecules.", "Where the moments lie on non-metals, the gap in r²SCAN can be far narrower than a hybrid functional's.", "r²SCAN can choose the wrong magnetic order, or give one to a crystal that really has none."], "caution": "Some of these results are doubtful; see the notes after them.", "values": {"formation_energy_eV_per_atom": -2.019, "energy_above_hull_meV_per_atom": 82, "cohesive_energy_eV_per_atom": 5.0, "band_gap_eV": 0.96, "gap_is_direct": false, "least_direct_gap_eV": 1.03, "density_g_per_cm3": 7.03, "volume_Å3_per_atom": 14.2, "magnetic_order": "ferromagnetic", "kind_of_order_is_decided_in_this_method": false, "net_moment_μB_per_formula_unit": 1.0, "formation_energy_with_spin_orbit_eV_per_atom": -1.909, "band_gap_with_spin_orbit_eV": 0.97, "dimensions_of_bonding": 3, "is_polar": true, "nearest_neighbours_Å": {"Si–O": 1.6, "Bi–O": 2.12}, "neighbours": {"Bi1": "7 O at 2.15 to 3.03 Å [1 more O at 3.24 Å]", "Bi2": "8 O (3 at 2.16 to 2.22, 1 at 2.51 and 4 at 2.85 to 3.01 Å)", "Bi3": "7 O at 2.23 to 2.65 Å [1 more O at 3.17 Å]", "Bi4": "7 O at 2.14 to 2.89 Å [1 more O at 3.42 Å]", "Bi5": "7 O (3 at 2.14 to 2.26 and 4 at 2.57 to 2.87 Å) [1 more O at 3.36 Å]", "Bi6": "7 O (5 at 2.16 to 2.44 and 2 at 2.82 to 2.98 Å) [1 more O at 3.54 Å]", "Bi7": "9 O (5 at 2.22 to 2.53 and 4 at 2.84 to 3.02 Å)", "Bi8": "7 O (3 at 2.12 to 2.19 and 4 at 2.72 to 3.02 Å) [BiO₃ trigonal pyramid; 2 more O at 3.12 to 3.14 Å]", "Bi9": "6 O at 2.12 to 2.89 Å [1 more O at 3.13 Å]", "Si1, Si2, Si3, Si4, Si5 and Si6": "4 O at 1.60 to 1.66 Å [SiO₄ tetrahedron, angles 99 to 117°]", "O1 and O26": "1 Si at 1.64 to 1.65 Å and 3 Bi (2 at 2.30 to 2.54 and 1 at 2.92 to 2.95 Å)", "O2": "1 Si at 1.64 Å and 3 Bi (1 at 2.23, 1 at 2.51 and 1 at 3.02 Å)", "O3": "3 Bi (1 at 2.21, 1 at 2.24 and 1 at 2.27 Å)", "O4, O5, O17, O18, O19 and O22": "1 Si at 1.64 to 1.65 Å and 3 Bi (1 at 2.20 to 2.26 and 2 at 2.72 to 3.03 Å)", "O6, O13 and O15": "1 Si at 1.64 to 1.66 Å and 3 Bi (1 at 2.22 to 2.26 and 2 at 2.58 to 2.88 Å)", "O7, O8, O9, O21 and O24": "1 Si at 1.60 to 1.65 Å and 2 Bi (1 at 2.12 to 2.24 and 1 at 2.44 to 2.72 Å)", "O10 and O12": "1 Si at 1.60 Å and 1 Bi at 2.14 Å (Si–O–Bi 136 to 139°)", "O11, O23 and O25": "1 Si at 1.60 to 1.62 Å and 2 Bi (1 at 2.12 to 2.19 and 1 at 2.92 to 3.02 Å)", "O14": "1 Si at 1.64 Å and 3 Bi (1 at 2.27, 1 at 2.53 and 1 at 2.82 Å)", "O16": "3 Bi (1 at 2.16, 1 at 2.63 and 1 at 2.65 Å)", "O20": "1 Si at 1.64 Å and 2 Bi at 2.32 and 2.51 Å"}, "shortest_distances_of_other_pairs_Å": {"Bi–Si": 3.01, "Bi–Bi": 3.53}, "lowest_mixture_of_other_formulas": [{"formula": "Bi4Si3O12", "space_group": "I-43d", "share_of_atoms": 0.927, "formation_energy_eV_per_atom": -2.179, "structure_is_from": "the Materials Project"}, {"formula": "BiO2", "space_group": "C2/c", "share_of_atoms": 0.073, "formation_energy_eV_per_atom": -1.1, "structure_is_from": "the Materials Project"}], "energy_above_that_mixture_meV_per_atom": 82}, "structure": {"cell": {"a": 7.26, "b": 9.574, "c": 9.589, "alpha": 60.84, "beta": 89.55, "gamma": 89.45}, "sites": [["Bi", "1a", 0, 0, 0], ["Bi", "1a", 0.0021, 0.4559, 0.7527], ["Bi", "1a", 0.1816, 0.8718, 0.6765], ["Bi", "1a", 0.475, 0.9648, 0.2284], ["Bi", "1a", 0.4817, 0.4635, 0.9967], ["Bi", "1a", 0.4876, 0.2439, 0.7264], ["Bi", "1a", 0.6657, 0.8974, 0.6462], ["Bi", "1a", 0.7484, 0.5526, 0.3221], ["Bi", "1a", 0.9933, 0.2293, 0.2239], ["Si", "1a", 0.4393, 0.243, 0.3638], ["Si", "1a", 0.4446, 0.6041, 0.583], ["Si", "1a", 0.4477, 0.8232, 0.01], ["Si", "1a", 0.939, 0.6282, 0.961], ["Si", "1a", 0.9406, 0.843, 0.3883], ["Si", "1a", 0.945, 0.1964, 0.6075], ["O", "1a", 0.0014, 0.0908, 0.5199], ["O", "1a", 0.0021, 0.7541, 0.5763], ["O", "1a", 0.0406, 0.2407, 0.9873], ["O", "1a", 0.0864, 0.9861, 0.2818], ["O", "1a", 0.0921, 0.1525, 0.7523], ["O", "1a", 0.1125, 0.5698, 0.888], ["O", "1a", 0.2729, 0.2858, 0.2342], ["O", "1a", 0.2781, 0.912, 0.0535], ["O", "1a", 0.2853, 0.4678, 0.6785], ["O", "1a", 0.4166, 0.7197, 0.3957], ["O", "1a", 0.4293, 0.3281, 0.4737], ["O", "1a", 0.4319, 0.6344, 0.0761], ["O", "1a", 0.447, 0.0479, 0.4791], ["O", "1a", 0.4578, 0.7092, 0.6764], ["O", "1a", 0.4606, 0.9173, 0.8146], ["O", "1a", 0.5649, 0.2153, 0.956], ["O", "1a", 0.6136, 0.3153, 0.2379], ["O", "1a", 0.6193, 0.8575, 0.0993], ["O", "1a", 0.6227, 0.4837, 0.6161], ["O", "1a", 0.7397, 0.9277, 0.3769], ["O", "1a", 0.7408, 0.1328, 0.6862], ["O", "1a", 0.7539, 0.5849, 0.8935], ["O", "1a", 0.9361, 0.7243, 0.3154], ["O", "1a", 0.9395, 0.5388, 0.1516], ["O", "1a", 0.9429, 0.3846, 0.4883], ["O", "1a", 0.9662, 0.8231, 0.873]], "relaxed_in": "r²SCAN", "before_relaxation": {"source": "a calculated one from the Materials Project", "space_group": "P3", "cell": {"a": 9.745, "c": 7.083}, "sites": [["Bi", "1a", 0, 0, 0], ["Bi", "1a", 0, 0, 0.4886], ["Bi", "1b", "1/3", "2/3", 0.5333], ["Bi", "3d", 0.4271, 0.3273, 0.7541], ["Bi", "3d", 0.4399, 0.0829, 0.2478], ["Si", "3d", 0.0371, 0.3083, 0.7344], ["Si", "3d", 0.0714, 0.7134, 0.2409], ["O", "1c", "2/3", "1/3", 0.2786], ["O", "1c", "2/3", "1/3", 0.7766], ["O", "3d", 0.0084, 0.5872, 0.4213], ["O", "3d", 0.0746, 0.8623, 0.7349], ["O", "3d", 0.1441, 0.4988, 0.7313], ["O", "3d", 0.1673, 0.1632, 0.239], ["O", "3d", 0.1814, 0.4448, 0.2569], ["O", "3d", 0.3236, 0.0844, 0.9193], ["O", "3d", 0.325, 0.0893, 0.554], ["O", "3d", 0.415, 0.4059, 0.0657]]}}, "notes_on_the_results": {"notes": ["DFT reaches this structure both by itself and after a learned potential has taken the relaxation's first steps. No distortion of lower symmetry was looked for, except any that an order of spins or orbitals brings, so the crystal may be unstable against one.", "The crystal's relaxation began in space group P3 with 41 atoms in the primitive cell, and didn't keep that symmetry.", "Through its 6 to 9 O, each Bi shares faces with 0 to 2 Bi, edges with 2 to 5 Bi and 0 to 3 Si, and corners with 2 to 7 Bi and 3 to 5 Si. Through their 4 O, Si1, Si5 and Si6 each share edges with 2 Bi, and corners with 6 Bi. Through their 4 O, Si2 and Si3 each share an edge with 1 Bi, and corners with 7 Bi. Through its 4 O, Si4 shares edges with 3 Bi, and corners with 5 Bi.", "Another structure of this formula, one from the Materials Project in space group P3, lies 8 meV per atom above the crystal.", "The magnetic order is undecided, since the lowest states are too close to rank with confidence.", "The gap depends on the order: in r²SCAN and on the same k-points, another state, with opposed spins and no net moment, has a gap that is 0.05 eV wider.", "The band gap is indirect, from the zone-boundary point k = (0.5, 0.5, 0) to Γ. Both edges of the gap belong to the minority spin. The least direct gap within one spin lies at the zone-boundary point k = (0, 0.5, 0). Here k is in the reciprocal axes of the conventional cell."]}, "run_times": {"relaxation_and_ground_state": ["The learned potential PET-MAD, first guess at the structure, which DFT may not use (41 atoms): 20 s on 4 vCPUs (Intel Xeon).", "r²SCAN single point, 18 runs: from 16 s (41 atoms, 36 k-points, light settings) to 4.4 min (82 atoms, 36 k-points, spin-polarised) on 16 vCPUs (AMD EPYC), summing to 31 min.", "r²SCAN relaxation, 3 runs (spin-polarised): from 3.2 min (41 atoms, 36 k-points, 9 steps) to 3.6 min (41 atoms, 72 k-points, 10 steps) on 16 vCPUs (AMD EPYC), summing to 10 min.", "r²SCAN single point with band energies, 3 runs (41 atoms, spin-polarised): from 62 s (24 k-points, bands at 17 k-points) to 5.1 min (72 k-points, bands at 143 k-points) on 16 vCPUs (AMD EPYC), summing to 8.8 min.", "r²SCAN+SOC single point with band energies (41 atoms, 24 k-points, bands at 17 k-points): 16 min on 16 vCPUs (AMD EPYC).", "Together these used 17 vCPU-hours."]}}